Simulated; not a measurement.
{"material": "amorphous Hf₅₃Ti₁₉Ta₁₈Zr₁₀ oxide", "family": "amorphous high-κ oxides", "design": {"base": "Hf", "second": "Zr", "second_percent": 10, "third": "Ti", "third_percent": 19, "fourth": "Ta", "fourth_percent": 18, "nitrogen": 0}, "nominal_atomic_percent": {"Hf": 17.15, "O": 67.64, "Ta": 5.83, "Ti": 6.15, "Zr": 3.24}, "method": "One cell of this glass, which learned potentials quenched from the melt and DFT then relaxed. One cell's values scatter about the glass's. Springs kept the hot anions from pairing. So fast a quench leaves more disorder than a real glass has, and the composition may really crystallise or unmix. VASP then calculated the cells in r²SCAN+rVV10 at one k-point, without spin. A cell counts as relaxed if no force is over 0.15 eV/Å. A learned potential proposes how the ions follow a strain or a field, and directions in which it slides are pinned. That can leave one cell's modulus a fifth too high. The moduli are Voigt's averages, an upper bound. Neighbours are counted within 1.32 times the cation's usual distance to its three nearest anions, and their means are over the cations. The mean bond length averages each kind of bond's median. The formation energy is from the elements' crystals and molecules, whose runs had their own cutoff and k-meshes, with no correction. The electrons' responses are plain r²SCAN's. The spectrum is of independent electrons on a finer mesh, with the empty bands raised by HSE06's shift. Tauc's line is fitted where α is 30,000 to 200,000 per cm, and no gap is given where it ends well below the cells' lowest transitions. The index is at 633 nm, from ε∞ in a finite field, with that spectrum's dispersion.", "check_against_measurements": {"summary": "Against measurements on dense films and bulk glasses of oxides and oxynitrides, this method's mean error, and its root-mean-square error in a change, were: density 1% low and 5% (45 cases); Young's modulus 18% low and 21% (29 cases); index 1% high and 3% (34 cases); dielectric constant κ 3% low and 37% (76 cases); Tauc gap 13% low and 23% (31 cases, and 1 with no value). Over amorphous materials of all sorts, they were 1% high and 2% for 50 bond lengths, and 1% high and 13% for 53 coordination numbers. No formation energy or thermal conductivity was compared.", "properties": {"density": {"bar": "met", "least_change_taken_as_resolved": "12%"}, "Young's modulus": {"bar": "missed, with an error in a change of 21% (23% among films), against a bar of 11% and 64% for predicting no change", "least_change_taken_as_resolved": "26%"}, "refractive index": {"bar": "missed, with an error in a change of 4.1% among films, against a bar of 3.5% and 19% for predicting no change", "least_change_taken_as_resolved": "7%"}, "dielectric constant κ": {"bar": "missed, with an error in a change of 37% (45% among films), against a bar of 15% and 90% for predicting no change", "least_change_taken_as_resolved": "57%"}, "Tauc gap": {"bar": "missed, with an error in a change of 23%, against a bar of 9% and 39% for predicting no change", "least_change_taken_as_resolved": "26%"}, "mean bond length": {"bar": "missed, with an error in a change of 2.7% among films, against a bar of 2% and 22% for predicting no change", "least_change_taken_as_resolved": "4%"}, "mean coordination number": {"bar": "missed, with an error in a change of 13% (15% among films), against a bar of 10% and 69% for predicting no change", "least_change_taken_as_resolved": "17%"}}}, "atoms_in_the_cell": {"Hf": 17, "O": 67, "Ta": 6, "Ti": 6, "Zr": 3}, "density_g_per_cm3": 8.1, "youngs_modulus_gpa": 148.327, "mean_coordination": 6.5, "mean_bond_length_angstrom": 2.072, "formation_energy_ev_per_atom": -3.524, "bulk_modulus_gpa": 135.526, "shear_modulus_gpa": 56.287, "failures": [], "structure_from_the_learned_potential": {"cubic_cell_side_angstrom": 10.601, "positions_angstrom": {"Hf": [[9.689, 5.983, 4.078], [6.61, 5.363, 6.322], [4.923, 8.018, 8.456], [3.869, 8.627, 3.479], [8.719, 1.248, 0.649], [9.034, 0.104, 8.181], [6.808, 7.213, 3.32], [8.638, 8.67, 5.715], [1.804, 5.703, 2.291], [0.89, 2.273, 8.333], [5.633, 2.101, 0.117], [1.776, 0.239, 1.041], [4.764, 3.854, 3.34], [8.277, 3.71, 8.64], [6.45, 0.095, 3.381], [6.513, 9.328, 0.303], [3.484, 6.484, 5.777]], "O": [[6.143, 3.476, 1.789], [2.806, 8.329, 5.258], [9.477, 1.63, 6.646], [4.626, 10.324, 4.377], [4.537, 4.187, 10.468], [4.756, 8.205, 10.533], [7.696, 3.619, 6.485], [7.527, 1.738, 8.201], [10.29, 8.049, 10.58], [2.532, 8.006, 8.045], [5.024, 1.844, 3.336], [9.012, 3.138, 1.858], [2.129, 6.339, 0.158], [10.169, 7.104, 5.772], [3.224, 7.241, 2.15], [9.121, 8.654, 7.827], [2.097, 0.383, 5.173], [7.719, 6.631, 5.192], [3.029, 0.984, 7.795], [10.053, 9.957, 5.179], [0.176, 6.84, 2.499], [1.703, 1.771, 10.161], [4.337, 4.67, 6.584], [10.163, 4.576, 5.574], [2.809, 5.485, 4.19], [6.821, 8.083, 9.089], [0.623, 0.152, 7.612], [8.281, 5.273, 10.309], [3.128, 3.003, 4.482], [6.593, 0.699, 1.296], [7.558, 2.868, 10.446], [4.204, 6.17, 9.074], [3.147, 10.275, 2.421], [1.105, 4.021, 1.072], [5.793, 8.89, 2.291], [6.331, 4.638, 8.348], [6.0, 6.072, 1.719], [10.573, 1.238, 1.334], [4.992, 7.137, 4.252], [8.261, 10.255, 10.028], [1.31, 2.652, 6.351], [8.494, 5.829, 7.695], [4.468, 9.617, 7.315], [5.312, 6.968, 6.805], [8.18, 5.493, 2.814], [7.044, 9.102, 4.471], [9.777, 1.693, 9.427], [7.595, 1.397, 4.339], [0.173, 6.694, 8.625], [8.61, 10.194, 2.092], [4.93, 2.486, 8.8], [0.603, 4.482, 3.476], [5.526, 1.54, 6.353], [0.652, 9.484, 2.024], [2.015, 1.888, 2.48], [5.503, 0.153, 9.625], [1.932, 9.441, 10.187], [10.276, 3.964, 8.225], [7.711, 10.363, 6.644], [8.907, 7.919, 3.524], [2.503, 3.763, 8.943], [3.796, 1.818, 0.783], [7.98, 7.904, 0.847], [6.009, 4.676, 4.541], [10.492, 2.012, 4.051], [3.453, 4.511, 1.867], [1.754, 5.466, 6.513]], "Ta": [[3.265, 1.162, 3.824], [9.643, 8.6, 1.866], [2.7, 3.304, 0.257], [4.434, 4.33, 8.428], [7.407, 1.726, 6.189], [1.438, 7.685, 9.676]], "Ti": [[10.341, 5.687, 7.062], [1.505, 4.091, 5.254], [0.164, 2.762, 2.432], [0.16, 0.978, 5.496], [7.671, 4.452, 1.333], [4.836, 0.804, 7.913]], "Zr": [[4.383, 6.304, 0.632], [2.411, 9.83, 6.922], [8.69, 7.223, 9.395]]}}, "structure_relaxed_by_dft": {"cubic_cell_side_angstrom": 10.565, "positions_angstrom": {"Hf": [[9.653, 5.964, 4.077], [6.599, 5.355, 6.343], [4.896, 8.007, 8.438], [3.854, 8.611, 3.472], [8.678, 1.252, 0.663], [9.007, 0.118, 8.163], [6.761, 7.162, 3.363], [8.627, 8.65, 5.693], [1.785, 5.711, 2.277], [0.884, 2.287, 8.322], [5.614, 2.088, 0.086], [1.754, 0.24, 1.0], [4.746, 3.884, 3.352], [8.244, 3.685, 8.632], [6.475, 0.088, 3.353], [6.498, 9.289, 0.312], [3.44, 6.491, 5.795]], "O": [[6.101, 3.456, 1.787], [2.763, 8.318, 5.223], [9.46, 1.65, 6.625], [4.619, 10.315, 4.327], [4.499, 4.094, 10.453], [4.744, 8.167, 10.516], [7.684, 3.613, 6.478], [7.483, 1.714, 8.177], [10.265, 7.996, 10.539], [2.571, 7.93, 7.983], [5.016, 1.868, 3.318], [8.967, 3.133, 1.883], [2.129, 6.322, 0.159], [10.142, 7.077, 5.763], [3.217, 7.217, 2.149], [9.098, 8.635, 7.804], [2.129, 0.408, 5.162], [7.698, 6.626, 5.213], [3.04, 0.963, 7.782], [10.056, 9.939, 5.163], [0.152, 6.837, 2.484], [1.633, 1.752, 10.135], [4.313, 4.644, 6.555], [10.116, 4.539, 5.549], [2.792, 5.475, 4.191], [6.799, 8.063, 9.054], [0.622, 0.182, 7.595], [8.256, 5.244, 10.288], [3.092, 3.006, 4.435], [6.556, 0.698, 1.278], [7.522, 2.858, 10.426], [4.211, 6.128, 9.072], [3.053, 10.239, 2.44], [1.063, 4.042, 1.049], [5.766, 8.849, 2.297], [6.297, 4.6, 8.349], [5.964, 6.015, 1.741], [10.52, 1.231, 1.367], [4.946, 7.115, 4.273], [8.263, 10.209, 10.018], [1.337, 2.651, 6.358], [8.45, 5.798, 7.675], [4.461, 9.573, 7.24], [5.282, 6.933, 6.808], [8.148, 5.486, 2.824], [7.004, 9.064, 4.477], [9.702, 1.735, 9.403], [7.612, 1.403, 4.303], [0.178, 6.675, 8.572], [8.503, 10.131, 2.116], [4.925, 2.458, 8.732], [0.589, 4.502, 3.45], [5.521, 1.532, 6.284], [0.61, 9.46, 1.968], [2.084, 2.013, 2.309], [5.515, 0.108, 9.552], [1.925, 9.421, 10.099], [10.241, 3.97, 8.202], [7.713, 10.34, 6.61], [8.869, 7.898, 3.546], [2.49, 3.715, 8.956], [3.786, 1.662, 0.683], [7.95, 7.849, 0.831], [6.023, 4.704, 4.527], [0.077, 2.061, 4.048], [3.431, 4.498, 1.873], [1.734, 5.425, 6.5]], "Ta": [[3.271, 1.172, 3.775], [9.586, 8.539, 1.861], [2.691, 3.218, 0.34], [4.381, 4.293, 8.397], [7.405, 1.735, 6.15], [1.436, 7.652, 9.625]], "Ti": [[10.314, 5.643, 7.04], [1.493, 4.056, 5.215], [0.169, 2.806, 2.386], [0.193, 0.997, 5.487], [7.614, 4.452, 1.346], [4.857, 0.782, 7.86]], "Zr": [[4.357, 6.264, 0.632], [2.404, 9.803, 6.895], [8.658, 7.2, 9.35]]}}, "run_times": ["melt and quench on the learned potential PET-MAD-S 1.6 (with VASP's single points, to correct its pressure), 6 runs (99 to 102 atoms): 5,203 to 6,144 s each on 4 vCPUs (AMD EPYC).", "r²SCAN+rVV10 relaxation in VASP, 6 runs (99 to 102 atoms): 461 to 2,030 s each on 16 vCPUs (AMD EPYC, Intel Xeon).", "r²SCAN response to a field in VASP, 4 runs (99 to 102 atoms): 1,815 to 2,434 s each on 16 vCPUs (AMD EPYC, Intel Xeon).", "r²SCAN+rVV10 force constants in VASP, 4 runs (99 to 102 atoms): 952 to 1,127 s each on 16 vCPUs (AMD EPYC).", "r²SCAN+rVV10 elastic constants in VASP, 6 runs (99 to 102 atoms): 940 to 3,419 s each on 16 vCPUs (AMD EPYC, Intel Xeon).", "HSE06 levels in VASP, 4 runs (99 to 102 atoms): 193 to 335 s each on 16 vCPUs (AMD EPYC, Intel Xeon).", "r²SCAN optical spectrum in VASP, 4 runs (99 to 102 atoms): 650 to 1,174 s each on 16 vCPUs (AMD EPYC, Intel Xeon)."]}